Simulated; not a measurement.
{"formula": "YPt10Bi", "space_group": "Pmmm", "property": "Bader charges", "method": {"name": "r²SCAN, with Bader's analysis of the density", "program": "our DFT code", "known_error": "In our tests on over 100 crystals, our DFT code's and VASP's mean charges of an element differed by 0.01 e in the median, and by about 0.3 e at most, in perchlorates, where our DFT code's match a calculation with all the electrons."}, "notes": ["Sites are numbered by element in the order of the structure's list, and are given only where an element's atoms differ by 0.05 e or more.", "A Bader charge is not an oxidation state: in a salt it's usually smaller, and in an alloy it also counts how the atoms share the space.", "Our own script averages the atoms' charges, and gives any maximum of the density on a bond between two like atoms of a non-metal or metalloid to those atoms.", "Electrons between the atoms, as in an electride, count as an atom's unless the density has a maximum there.", "The values leave out spin–orbit coupling."], "structure": {"cell": {"a": 4.454, "b": 5.321, "c": 9.202}, "sites": [["Y", "1a", 0, 0, 0], ["Pt", "1d", 0.5, 0, 0.5], ["Pt", "1f", 0.5, 0.5, 0], ["Pt", "2q", 0, 0, 0.334], ["Pt", "2r", 0, 0.5, 0.1672], ["Pt", "4v", 0.5, 0.2468, 0.2453], ["Bi", "1g", 0, 0.5, 0.5]], "relaxed_in": "r²SCAN", "starting_structure": "a calculated one from the Alexandria database"}, "values": {"mean_charges_e": {"Y": 1.99, "Pt": -0.31, "Bi": 1.12}, "charges_of_unlike_sites_e": {"Pt1": -0.24, "Pt2": -0.3, "Pt3": -0.34, "Pt4": -0.39, "Pt5": -0.28}, "mean_basin_volumes_Å3": {"Y": 14.9, "Pt": 18.2, "Bi": 21.4}}, "ground_state": {"method": "r²SCAN", "program": "our DFT code", "energy_above_hull_meV_per_atom": 48, "magnetic_order": "none"}, "run_times": {"this_property": ["Our DFT code, r²SCAN single point with Bader charges (12 atoms, 392 k-points): 62 s on 4 vCPUs (Intel Xeon)."]}}